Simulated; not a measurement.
{"material": "amorphous SiO₂/largely crystalline HfO₂ with an oxide layer of 50% Ba and 50% Bi", "family": "dipole layers between amorphous silica and largely crystalline hafnia", "design": {"dopant": "Ba", "codopant": "Bi", "share": 50}, "added_cations_1e14_per_cm2": {"Ba": 3.63, "Bi": 3.63}, "method": "Learned potentials made this structure. NEP89 quenched the two films, and PET-MAD relaxed them, and then, with every mass set to 25 u, melted the middle of the stack at 5000 K, held it at 3200 K for 4.5 ps, cooled it to 1400 K in 9 ps and then to 100 K, and relaxed it. r²SCAN at 500 eV (PAW, Γ point, dipole correction) then relaxed it for up to 12 steps, towards 0.12 eV/Å. Atoms tagged 0 stayed where the potentials put them, and those tagged 2 moved as one body. The undoped stacks' and crystalline oxides' values were calculated beforehand in the DFT code, with the same PAW files. A threshold shift is the vacuum step of a blank, which is the same stack with a layer of HfO₂, less this stack's.", "check_against_measurements": "This method missed its check: for six elements, differences between mean shifts were 0.32 V off, where 0.25 was allowed and predicting no change gives 0.44. That supports a large change's direction, and not its size. The other quantities are unchecked. No measured shift was compared for Ba. No measured shift was compared for Bi.", "limits": "There is no silicon channel, gate metal or fixed charge, and the layer was put at the interface by hand. The potentials have no explicit long-range electrostatics. PET-MAD's energies favour large dipoles more than r²SCAN's do, so it probably exaggerates differences between layers. The slab's free faces can set its gap. The melt's height is fixed by an assumed volume for each oxide, which the added thickness mostly repeats.", "note": "This is one small glass. Its step scatters from glass to glass by 0.6 to 1.2 V, depending on the layer, so only the mean of many is a prediction. A state's shares are as the DFT code divides it among the atoms, and another division would give other shares.", "zero_of_the_shifts": "The blank only adds HfO₂ to HfO₂, which should shift nothing, yet its vacuum step lies 0.26 ± 0.05 V from that of the stack with no layer, for an unknown cause. So the zero of these shifts is unsure by about that much, and those from the blank were mostly more negative than the measured ones.", "threshold_shift_of_all_cells_V": {"mean": -1.156, "standard_error": 0.077, "cells": 127, "mean_from_the_stack_with_no_layer": -0.893}, "r2SCAN": {"vacuum_step_hafnia_less_silica_eV": -0.756, "slab_gap_eV": 3.401, "highest_filled_state_shares": {"Si": 0.0, "O": 0.78, "Hf": 0.03, "Bi": 0.18, "Ba": 0.01}, "lowest_empty_state_shares": {"Si": 0.01, "O": 0.43, "Hf": 0.07, "Bi": 0.45, "Ba": 0.04}, "threshold_shift_V": -0.87, "largest_force_left_eV_per_angstrom": 0.088, "dopants": {"Ba": {"effective_coordination_number": 6.26, "oxygen_bond_angstrom": 2.742, "share_of_its_oxygens_on_Si": 0.35, "share_of_its_oxygens_on_Hf": 0.65}, "Bi": {"effective_coordination_number": 3.73, "oxygen_bond_angstrom": 2.187, "share_of_its_oxygens_on_Si": 0.21, "share_of_its_oxygens_on_Hf": 0.86}}, "Si_O_Si_bridges": 46, "oxygens_on_one_Si": 5, "O_O_bonds": 0}, "structure_from_the_learned_potentials": {"cell_angstrom": [10.5, 10.5, 30.0], "elements": "Si Si O O Si O O Si O Si Si Si O O O O Si Si O O O O Si O O O O O Si O Si O O O O O Si O Si O Si O O O O O O O O O Si O Si Si Si Si O Si O O O O O Si Si O O O O O O Si O O O O O O Hf O O O O O Hf O O Hf O Hf O O Hf O O O Hf Hf O Hf Hf O O Hf O O O O Hf Hf O Hf Hf Hf O O O O Hf O O O O O O O Hf O Hf Hf O O Hf O O O O Hf Hf Hf O Hf O O O O O Bi Ba Ba O O O Bi Bi Ba O O O Ba O Bi", "tags": "100111101110010111010010101001011010100111000111111010001110000100111010112212212112222221111121121222211212222121211112221111112122212121211122111111111111111111", "positions_angstrom": [[8.334, 2.234, 11.528], [10.06, 7.42, 6.472], [2.42, 7.739, 7.61], [3.732, 8.223, 9.96], [0.164, 10.275, 13.856], [0.707, 3.412, 9.681], [6.25, 5.541, 10.413], [6.4, 3.985, 7.018], [5.804, 0.18, 10.996], [2.374, 1.333, 12.235], [7.618, 0.927, 14.308], [7.18, 6.887, 6.165], [9.618, 8.591, 7.523], [1.993, 2.918, 12.103], [2.889, 2.609, 8.534], [0.68, 9.399, 9.932], [0.673, 3.489, 11.288], [7.477, 4.66, 9.807], [6.654, 5.325, 6.075], [0.507, 5.032, 11.717], [2.307, 5.9, 5.814], [6.117, 7.909, 5.435], [4.948, 5.079, 11.329], [0.992, 3.598, 7.008], [4.084, 4.24, 10.208], [8.722, 7.001, 5.606], [8.89, 5.989, 12.824], [6.251, 1.048, 8.582], [8.091, 9.01, 7.888], [5.226, 4.323, 12.704], [3.432, 8.661, 8.46], [2.146, 0.721, 10.778], [0.618, 9.423, 15.158], [0.709, 1.144, 8.455], [8.264, 0.978, 10.519], [4.889, 4.062, 7.587], [9.628, 5.926, 11.427], [2.571, 5.163, 8.289], [4.986, 8.916, 6.06], [10.196, 7.344, 10.939], [1.566, 0.121, 9.379], [2.048, 8.071, 11.927], [0.806, 8.001, 5.567], [0.138, 6.085, 7.232], [6.625, 2.439, 6.437], [6.239, 0.099, 13.668], [9.132, 6.98, 16.199], [7.482, 3.356, 10.754], [9.892, 2.627, 11.779], [8.876, 5.398, 10.099], [3.632, 7.931, 11.531], [2.778, 10.134, 8.453], [0.611, 8.571, 11.309], [1.266, 2.675, 8.343], [3.678, 4.028, 8.654], [6.469, 0.862, 6.957], [4.145, 6.446, 11.783], [5.161, 10.486, 12.467], [7.632, 1.988, 12.932], [7.447, 4.266, 8.217], [7.717, 10.283, 6.901], [4.834, 8.659, 7.666], [3.55, 8.438, 5.373], [6.953, 0.295, 9.862], [1.484, 5.181, 7.063], [7.299, 7.582, 7.651], [1.411, 0.78, 13.434], [7.615, 9.396, 9.378], [10.425, 9.31, 12.57], [5.354, 0.035, 6.032], [4.443, 9.016, 12.436], [2.321, 7.546, 5.995], [9.256, 0.517, 14.103], [10.125, 2.328, 20.082], [3.604, 4.386, 24.576], [6.049, 7.88, 24.624], [7.646, 0.782, 20.888], [6.369, 6.128, 22.811], [7.486, 0.88, 23.091], [4.912, 0.622, 20.636], [3.648, 6.125, 22.615], [2.693, 5.426, 15.386], [2.271, 7.854, 21.011], [8.903, 9.628, 22.615], [7.486, 4.379, 23.098], [8.857, 7.88, 24.572], [3.603, 0.881, 24.567], [2.237, 7.877, 23.093], [6.044, 0.876, 24.616], [1.131, 3.485, 19.611], [4.634, 9.406, 18.789], [3.078, 6.316, 19.056], [6.348, 9.646, 20.25], [2.803, 2.505, 18.957], [8.85, 0.882, 24.568], [4.896, 0.712, 16.636], [1.161, 7.11, 19.418], [10.151, 6.128, 24.2], [9.433, 4.399, 15.819], [2.238, 4.379, 23.098], [4.902, 9.626, 24.195], [6.368, 2.63, 22.809], [1.123, 9.629, 22.813], [8.251, 6.315, 20.279], [8.073, 5.168, 18.435], [6.048, 4.375, 24.627], [5.087, 6.012, 17.209], [8.896, 2.633, 22.615], [4.9, 6.127, 24.203], [2.234, 0.88, 23.096], [3.647, 2.636, 22.617], [9.798, 5.564, 17.424], [7.489, 7.878, 23.097], [4.015, 2.514, 20.475], [1.118, 6.128, 22.806], [0.145, 5.344, 19.683], [4.915, 8.246, 20.921], [7.631, 8.111, 20.987], [8.133, 2.567, 20.091], [8.855, 4.386, 24.573], [3.65, 9.626, 22.611], [1.117, 2.629, 22.806], [2.317, 0.79, 20.987], [9.636, 7.576, 19.249], [4.843, 4.378, 20.111], [0.559, 3.76, 17.668], [3.183, 6.48, 16.931], [7.458, 2.267, 15.296], [10.15, 9.628, 24.202], [4.357, 6.336, 20.619], [0.799, 7.876, 24.623], [0.793, 0.88, 24.625], [4.899, 2.629, 24.202], [1.846, 9.135, 18.924], [0.798, 4.376, 24.623], [8.449, 2.23, 17.966], [3.606, 7.879, 24.566], [3.363, 9.629, 20.409], [10.148, 2.629, 24.2], [6.551, 1.772, 17.111], [7.774, 4.368, 20.943], [6.036, 4.701, 18.426], [6.373, 9.627, 22.804], [8.896, 6.13, 22.615], [1.106, 6.685, 17.414], [7.189, 9.84, 18.422], [7.507, 10.473, 15.822], [5.405, 9.199, 16.844], [10.217, 10.231, 20.432], [7.32, 4.777, 14.349], [3.924, 1.097, 12.71], [5.752, 3.546, 16.709], [10.439, 0.093, 17.636], [1.957, 10.149, 17.022], [8.889, 9.156, 17.006], [0.564, 6.688, 14.374], [2.418, 4.156, 21.015], [6.258, 6.368, 19.718], [6.261, 2.587, 19.078], [3.913, 3.355, 14.732], [3.254, 8.401, 16.387], [9.92, 2.414, 16.461]]}, "structure_after_r2SCAN": {"cell_angstrom": [10.5, 10.5, 30.0], "elements": "Si Si O O Si O O Si O Si Si Si O O O O Si Si O O O O Si O O O O O Si O Si O O O O O Si O Si O Si O O O O O O O O O Si O Si Si Si Si O Si O O O O O Si Si O O O O O O Si O O O O O O Hf O O O O O Hf O O Hf O Hf O O Hf O O O Hf Hf O Hf Hf O O Hf O O O O Hf Hf O Hf Hf Hf O O O O Hf O O O O O O O Hf O Hf Hf O O Hf O O O O Hf Hf Hf O Hf O O O O O Bi Ba Ba O O O Bi Bi Ba O O O Ba O Bi", "tags": "100111101110010111010010101001011010100111000111111010001110000100111010112212212112222221111121121222211212222121211112221111112122212121211122111111111111111111", "positions_angstrom": [[8.27, 2.242, 11.501], [10.06, 7.42, 6.472], [2.42, 7.739, 7.61], [3.73, 8.206, 9.948], [0.048, 10.265, 13.677], [0.689, 3.417, 9.668], [6.209, 5.561, 10.387], [6.4, 3.985, 7.018], [5.738, 0.154, 10.945], [2.307, 1.335, 12.2], [7.54, 0.948, 14.23], [7.18, 6.887, 6.165], [9.618, 8.591, 7.523], [1.941, 2.922, 12.067], [2.889, 2.609, 8.534], [0.675, 9.338, 9.798], [0.611, 3.49, 11.274], [7.434, 4.669, 9.796], [6.654, 5.325, 6.075], [0.418, 5.023, 11.717], [2.307, 5.9, 5.814], [6.117, 7.909, 5.435], [4.918, 5.084, 11.319], [0.992, 3.598, 7.008], [4.071, 4.228, 10.203], [8.722, 7.001, 5.606], [8.757, 6.046, 12.71], [6.251, 1.048, 8.582], [8.091, 9.01, 7.888], [5.203, 4.334, 12.688], [3.432, 8.661, 8.46], [2.076, 0.693, 10.76], [0.537, 9.318, 14.885], [0.709, 1.144, 8.455], [8.229, 0.978, 10.502], [4.889, 4.062, 7.587], [9.561, 5.931, 11.362], [2.571, 5.163, 8.289], [4.986, 8.916, 6.06], [10.192, 7.303, 10.838], [1.546, 0.102, 9.35], [1.989, 8.092, 11.872], [0.806, 8.001, 5.567], [0.138, 6.085, 7.232], [6.625, 2.439, 6.437], [6.163, 0.107, 13.601], [9.0, 7.126, 15.961], [7.425, 3.359, 10.72], [9.832, 2.625, 11.756], [8.848, 5.383, 10.031], [3.579, 7.925, 11.516], [2.778, 10.134, 8.453], [0.567, 8.556, 11.192], [1.266, 2.675, 8.343], [3.678, 4.028, 8.654], [6.469, 0.862, 6.957], [4.084, 6.436, 11.77], [5.088, 10.486, 12.417], [7.52, 1.985, 12.866], [7.447, 4.266, 8.217], [7.717, 10.283, 6.901], [4.834, 8.659, 7.666], [3.55, 8.438, 5.373], [6.927, 0.276, 9.859], [1.484, 5.181, 7.063], [7.299, 7.582, 7.651], [1.309, 0.79, 13.364], [7.601, 9.384, 9.373], [10.308, 9.379, 12.346], [5.354, 0.035, 6.032], [4.385, 9.008, 12.419], [2.321, 7.546, 5.995], [9.161, 0.503, 13.985], [9.904, 2.522, 19.918], [3.251, 4.709, 24.315], [5.696, 8.203, 24.362], [7.342, 1.089, 20.686], [6.016, 6.451, 22.55], [7.133, 1.203, 22.83], [4.575, 0.937, 20.461], [3.295, 6.448, 22.354], [2.547, 5.504, 15.251], [1.874, 8.212, 20.772], [8.55, 9.951, 22.354], [7.133, 4.702, 22.836], [8.504, 8.204, 24.311], [3.25, 1.204, 24.306], [1.884, 8.2, 22.832], [5.691, 1.199, 24.355], [0.893, 3.68, 19.396], [4.256, 9.796, 18.535], [2.882, 6.623, 18.858], [5.989, 10.025, 20.036], [2.614, 2.82, 18.712], [8.497, 1.205, 24.307], [4.739, 1.039, 16.26], [0.931, 7.329, 19.187], [9.798, 6.451, 23.939], [9.304, 4.543, 15.585], [1.884, 4.702, 22.836], [4.549, 9.949, 23.934], [6.015, 2.953, 22.548], [0.77, 9.952, 22.552], [7.961, 6.627, 20.051], [7.862, 5.463, 18.187], [5.695, 4.698, 24.366], [4.886, 6.175, 16.976], [8.543, 2.956, 22.354], [4.547, 6.45, 23.942], [1.881, 1.203, 22.835], [3.294, 2.959, 22.356], [9.647, 5.677, 17.238], [7.136, 8.201, 22.836], [3.768, 2.832, 20.262], [0.765, 6.451, 22.545], [-0.097, 5.549, 19.405], [4.575, 8.56, 20.639], [7.314, 8.446, 20.704], [7.933, 2.856, 19.948], [8.502, 4.709, 24.312], [3.297, 9.949, 22.35], [0.764, 2.952, 22.545], [1.957, 1.104, 20.706], [9.39, 7.818, 19.051], [4.625, 4.654, 19.9], [0.358, 3.93, 17.458], [2.995, 6.655, 16.725], [7.511, 2.334, 15.222], [9.796, 9.951, 23.941], [4.162, 6.615, 20.397], [0.446, 8.199, 24.362], [0.44, 1.203, 24.364], [4.546, 2.952, 23.941], [1.523, 9.338, 18.638], [0.444, 4.699, 24.362], [8.33, 2.477, 17.825], [3.253, 8.202, 24.304], [2.994, 9.938, 20.142], [9.795, 2.952, 23.939], [6.467, 1.88, 17.015], [7.477, 4.685, 20.691], [5.863, 4.903, 18.216], [6.02, 9.95, 22.542], [8.543, 6.453, 22.354], [0.908, 6.848, 17.193], [6.731, 10.476, 18.227], [7.372, 10.539, 15.7], [5.085, 9.517, 16.627], [9.856, 10.407, 20.149], [7.117, 5.079, 14.368], [3.854, 1.092, 12.66], [5.718, 3.721, 16.517], [9.978, -0.149, 17.245], [1.547, 10.184, 16.667], [8.406, 9.013, 16.954], [0.457, 6.69, 14.207], [2.135, 4.467, 20.76], [6.01, 6.66, 19.448], [6.088, 2.846, 18.903], [3.818, 3.348, 14.737], [3.02, 8.582, 16.141], [9.693, 2.56, 16.212]]}, "run_times": ["melt and quench of 2 cells with the learned potential PET-MAD, 64 runs (162 atoms): 2,281 to 5,493 s each on 4 vCPUs (AMD EPYC, Intel Xeon).", "r²SCAN relaxation, 128 runs (162 atoms): 98 to 1,058 s each on 16 vCPUs (AMD EPYC, Intel Xeon).", "HSE06 single point, 4 runs (162 atoms): 398 to 1,083 s each on 16 vCPUs (AMD EPYC, Intel Xeon)."]}